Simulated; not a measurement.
{"formula": "NiScTeO6", "space_group": "P4_2nm", "property": "magnetic ground state among collinear orders", "method": {"name": "r²SCAN+U (U = 2.4 eV on Ni)", "program": "dft", "known_error": "On oxides and halides with a U in our tests, it told rightly whether a magnet has a net moment or is an antiferromagnet in 158 of 184, missed measured ordered moments by 0.3 μB on average, and gave an order to 10 of 11 that really have none. Its competing phases and elements may have used one too. Put on one zero, their energies agreed within 0.13 meV per atom in nine of ten, but about one magnetic run in fifty ended in another state."}, "notes": ["The moments are spins alone, and a site's is that within a sphere whose radius is about 0.4 of its atom's shortest bond.", "A label such as O1 counts that element's sites, in the structure's order.", "The values with spin–orbit coupling rest on a further run, with no atom moved and the spins started along c. All the others leave it out.", "In our tests on oxides, the gap in r²SCAN with a U missed measured ones by 0.5 eV on average, and was about as often too wide as too narrow."], "caution": "Some of these results are doubtful; see the notes after them.", "structure": {"cell": {"a": 4.691, "c": 9.043}, "sites": [["Ni", "2a", 0, 0, 0], ["Sc", "2a", 0, 0, 0.3303], ["Te", "2a", 0, 0, 0.6648], ["O", "4c", 0.1815, 0.1815, 0.8337], ["O", "4c", 0.1949, 0.1949, 0.5119], ["O", "4c", 0.2046, 0.2046, 0.1621]], "relaxed_in": "r²SCAN+U (U = 2.4 eV on Ni)", "starting_structure": "a calculated one from the Alexandria database"}, "values": {"magnetic_order": "antiferromagnetic", "kind_of_order_is_decided_in_this_method": true, "net_moment_μB_per_formula_unit": 0.0, "site_moments_μB": {"Ni": [1.11, -1.11], "O1": [0.1, -0.1, 0.04, -0.04], "O2": [0.03, -0.03], "O3": [0.07, -0.07, 0.0]}, "with_spin_orbit": {"sizes_of_spin_moments_μB": {"Ni": 1.11}}, "without_it_on_the_same_k_points": {"sizes_of_spin_moments_μB": {"Ni": 1.11}}, "list_of_orders": [{"order": "the ground state's order (spins opposed in half of the Ni–Ni pairs at 4.70 Å and half at 5.60 Å)", "energy_meV_per_magnetic_atom": -8.3}, {"order": "spins opposed in all of the Ni–Ni pairs at 4.70 Å and half at 5.60 Å", "energy_meV_per_magnetic_atom": -0.1}, {"order": "parallel spins", "energy_meV_per_magnetic_atom": 0}, {"order": "spins opposed in none of the Ni–Ni pairs at 4.70 Å and half at 5.60 Å", "energy_meV_per_magnetic_atom": 2.8}]}, "ground_state": {"method": "r²SCAN+U", "program": "dft", "energy_above_hull_meV_per_atom": 93}, "notes_on_the_results": {"notes": ["By their coarse meshes of k-points, the list's energies can be several meV off.", "Spins are opposed in half of the Ni–Ni pairs at 4.69 Å and in half at 5.61 Å. The spins form (100) layers 2.3 Å apart, two up and two down.", "This is the lowest state found from eight collinear starts. The list's distances and energies, per Ni, are from rougher runs with fewer k-points, on the structure relaxed from parallel spins. With the two compared states relaxed and with the full k-points, this state lies 11.1 meV per Ni below parallel spins. The list leaves out further states, from +5.0 up.", "In its magnetic order, a distortion strains the crystal by up to 0.9% and shifts atoms by up to 0.05 Å, which is averaged out in the structure that is given. Before that averaging, Ni has 6 O at 1.90 to 2.06 Å.", "The electrons with a U may settle in several states, and this is the lowest that a search found in this cell. A run that starts from free atoms' orbitals, with high parallel spins, ends instead in a metal. That lies 12 meV per atom above the lowest state that a search of the orbitals finds, with both on a starting guess that a learned potential had relaxed and DFT hadn't.", "The ground state's band edges weren't searched for again with spin–orbit coupling, so its gap with that may be too wide."]}}